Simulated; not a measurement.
{"formula": "MgMnTe4", "space_group": "P2_1/c", "property": "magnetic ordering temperature, exchange couplings and magnons", "method": {"name": "r²SCAN linear response, with a classical Monte Carlo", "program": "The DFT code and UppASD 6.0.2", "known_error": "On insulators it came within a fifth of the measured ordering temperature for 10 of 16 in our first test, but within a quarter for only 3 of 11 in a second, where it gave 0.5 to 5 times the measured one."}, "notes": ["These values belong to the calculated collinear order, which may well not be the real one, and another order would have others.", "The spins are turned slightly, with all the electrons free to relax, and the energy is mapped on E = −Σ J e·e over pairs of unit vectors, so a positive J favours parallel spins.", "The magnons are from linear spin-wave theory without anisotropy.", "The response is on a k-mesh of 90 points, with 132 empty bands and a smearing of 0.05 eV.", "The Curie–Weiss temperature is much rougher than an ordering temperature, and can have the wrong sign where couplings compete.", "A coupling's neighbours are the number of such pairs that an atom of its first site has, on average.", "With the same couplings, quantum spins S would have mean-field and Curie–Weiss temperatures (S + 1)/S times as large as these classical ones.", "For Cr, Mn, Fe and Ni, r²SCAN's couplings are about 1.1 to 1.7 times too strong (judging by Alaei et al., arXiv:2504.15764). Classical spins order too low, which partly hides that in the temperature.", "The values leave out spin–orbit coupling.", "The remaining notes are on the crystal's structure and ground state.", "Without a U, the gap in r²SCAN+rVV10 of a compound with moments on an open d shell can be several times too narrow.", "r²SCAN+rVV10 can choose the wrong magnetic order, or give one to a crystal that really has none."], "structure": {"cell": {"a": 6.989, "b": 6.975, "c": 6.969, "beta": 89.81}, "sites": [["Mg", "2a", 0, 0, 0], ["Mn", "2d", 0.5, 0, 0.5], ["Te", "4e", 0.1191, 0.1113, 0.3875], ["Te", "4e", 0.391, 0.6179, 0.3831]], "relaxed_in": "r²SCAN+rVV10", "starting_structure": "a calculated one from the Materials Project"}, "values": {"neel_temperature_K": 98, "mean_field_temperature_K": 173, "curie_weiss_temperature_K": -198, "model_keeps_the_order": true, "magnon_bandwidth_meV": 19, "fastest_magnon_speed_km_per_s": 11, "slowest_magnon_speed_km_per_s": 2.7, "mean_spins_with_what_they_induce_μB": {"Mn": 4.9}, "chief_couplings": [{"pair": "Mn–Mn", "distance_Å": 4.93, "neighbours": 4, "spins": "opposed", "J_meV": -11.0}, {"pair": "Mn–Mn", "distance_Å": 6.98, "neighbours": 2, "spins": "parallel", "J_meV": -0.6}, {"pair": "Mn–Mn", "distance_Å": 6.98, "neighbours": 4, "spins": "parallel", "J_meV": -0.1}, {"pair": "Mn–Mn", "distance_Å": 8.54, "neighbours": 4, "spins": "opposed", "J_meV": -0.6}, {"pair": "Mn–Mn", "distance_Å": 9.87, "neighbours": 12, "spins": "parallel", "J_meV": {"from": -0.47, "to": 0.12}}, {"pair": "Mn–Mn", "distance_Å": 11.02, "neighbours": 4, "spins": "opposed", "J_meV": -0.6}, {"pair": "Mn–Mn", "distance_Å": 11.02, "neighbours": 4, "spins": "opposed", "J_meV": -0.1}]}, "ground_state": {"method": "r²SCAN+rVV10", "program": "dft", "energy_above_hull_meV_per_atom": 6, "magnetic_order": "antiferromagnetic"}, "notes_on_the_results": {"notes": ["In this calculation it is an insulator.", "All of one atom's couplings add up to: Mn +44.8 meV. In such a sum each counts as positive where it favours this order. The model fades them out between 7 and 14 Å, and each sum is of the faded ones, though the chief couplings are given whole. In the model, parallel spins lie 48 meV per spin above this order, with the structure held.", "In the model this order is stable against every small turn, so no spiral, canting or other order lies lower."]}, "run_times": {"this_property": ["r²SCAN single point (12 atoms, 48 k-points, spin-polarised, light settings): 10 s on 16 vCPUs (AMD EPYC).", "r²SCAN single point with exchange couplings (12 atoms, 90 k-points, spin-polarised): 4.0 min on 16 vCPUs (AMD EPYC).", "UppASD, classical Heisenberg Monte Carlo temperature scan with the model's ground state and spin waves (2 spins and 68 couplings per cell, supercells of some thousands of spins): 42 s on 16 vCPUs (AMD EPYC).", "Together these used 78 vCPU-minutes."]}}